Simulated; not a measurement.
{"formula": "InGa3Sb4", "space_group": "P-43m", "property": "quasiparticle band gap", "method": {"name": "G₀W₀ from HSE06, without phonons or spin–orbit coupling", "program": "dft", "known_error": "In our tests on six crystals whose gaps in r²SCAN are too narrow to start from, G₀W₀ from HSE06 without spin–orbit coupling was 0.1 to 0.5 eV wider than the measured gap."}, "notes": ["Spin–orbit coupling on In and Sb can narrow the gap by tenths of an eV or more where their p or d states form a band edge, above all a degenerate one.", "The DFT code gives the quasiparticle levels, and our own scripts extrapolate them in plane waves and k-points and interpolate them onto a denser mesh of k-points."], "values": {"band_gap_eV": 0.61, "gap_type": "direct", "valence_top_at": "Γ", "conduction_bottom_at": "Γ", "least_direct_gap_eV": 0.61, "numerical_error_eV": 0.06, "quasiparticle_weight_at_valence_top": 0.77, "quasiparticle_weight_at_conduction_bottom": 0.78, "gap_between_the_same_states_in_HSE06_eV": 0.52, "gap_between_the_same_states_with_bare_exchange_eV": 4.6, "band_gap_with_spin_orbit_eV": null}, "measured": ["Measured on Ga0.75In0.25Sb (alloy, F-43m): band gap 0.5 eV (polycrystal, 300 K, electrical and optical)."], "structure": {"cell": {"a": 6.211}, "sites": [["In", "1a", 0, 0, 0], ["Ga", "3c", 0, 0.5, 0.5], ["Sb", "4e", 0.2583, 0.2583, 0.2583]], "relaxed_in": "r²SCAN+rVV10", "starting_structure": "an ordered model of a disordered alloy, made by putting other elements into a structure from the Materials Project or the Crystallography Open Database and relaxing it with the learned potential PET-OMat"}, "ground_state": {"method": "r²SCAN+rVV10", "program": "dft", "energy_above_hull_meV_per_atom": 14, "band_gap_eV": 0.19, "band_gap_with_spin_orbit_eV": 0.0, "magnetic_order": "none"}, "notes_on_the_results": {"notes": ["On 128 k-points, with the screening and the empty bands cut off at 100 eV, G₀W₀'s gap is an unconverged 0.73 eV. Extrapolating the mesh, from 54 and 128 points, changes that by +0.02 eV. Extrapolating the basis, by runs with harder PAW files and cutoffs of up to 260 eV on a coarser mesh, and by a remainder that is fitted to higher cutoffs in small cells, changes it by −0.14 eV. The numerical error is about ±0.06 eV, mostly from the basis.", "The gap with spin–orbit coupling isn't given as a value. The coupling leaves r²SCAN with little or no gap. Adding its shifts all the same would leave 0.41 eV, which may be far out."]}, "run_times": {"this_property": ["G₀W₀@HSE06 quasiparticle energies with their ground state, 2 runs (8 atoms, 600 bands, 100 eV screening cutoff): 17 s (2 k-points) and 1.7 min (32 k-points) on 4 vCPUs (AMD EPYC).", "G₀W₀@HSE06 quasiparticle energies with their ground state, 4 runs (8 atoms): from 25 s (2 k-points, 669 bands, 105 eV screening cutoff) to 62 s (2 k-points, 2,365 bands, 260 eV screening cutoff) on 16 vCPUs (AMD EPYC), summing to 2.8 min.", "G₀W₀@HSE06 quasiparticle energies with their ground state (8 atoms, 128 k-points, 600 bands, 100 eV screening cutoff): 2.0 min on 60 vCPUs (AMD EPYC).", "r²SCAN+rVV10 single point with band energies, 2 runs (8 atoms, 5×5×5 k-mesh, bands at 8 k-points): 10 to 15 s each on 4 vCPUs.", "r²SCAN single point, 2 runs (8 atoms): 6 s (54 k-points) and 9 s (256 k-points) on 4 vCPUs (AMD EPYC).", "r²SCAN single point with band energies, 3 runs (8 atoms, 5×5×5 k-mesh): from 7 s (bands at 2 k-points) to 12 s (bands at 36 k-points) on 4 vCPUs (AMD EPYC), summing to 27 s.", "r²SCAN+SOC single point with band energies (8 atoms, 54 k-points, with a search for the band edges over many further k-points): 10 s on 16 vCPUs (AMD EPYC).", "Together these used 3.0 vCPU-hours."]}}